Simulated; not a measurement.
{"formula": "Li2SiAs2", "space_group": "Ibam", "property": "electric field gradients and quadrupole couplings", "method": {"name": "r²SCAN", "program": "dft", "known_error": "In our tests on 74 crystals, 83 quadrupole couplings of various elements lay typically 10% from the measured ones, and within 25% four times in five, though small ones can be far off."}, "notes": ["The gradients are for atoms at rest. Vzz is the tensor's principal value of largest size. A coupling is the size of eQVzz/h, for the isotope's tabulated quadrupole moment Q (Stone, IAEA, INDC(NDS)-0833, 2021)."], "caution": "Some of these results are doubtful; see the notes after them.", "structure": {"cell": {"a": 6.526, "b": 9.863, "c": 6.225}, "sites": [["Li", "8j", 0.1155, 0.3703, 0], ["Si", "4a", 0, 0, 0.25], ["As", "8j", 0.2094, 0.1165, 0]], "relaxed_in": "r²SCAN", "starting_structure": "a guess, made by putting other elements into another crystal's structure, and relaxing or resizing it with learned potentials"}, "values": {"sites": {"Li": {"Vzz_1e21_V_per_m2": 0.22, "asymmetry": 0.77, "isotope": "7Li", "quadrupole_coupling_size_MHz": 0.211, "highest_NQR_line_MHz": 0.116}, "Si": {"Vzz_1e21_V_per_m2": 0.71, "asymmetry": 0.11}, "As": {"Vzz_1e21_V_per_m2": -16.2, "asymmetry": 0.96, "Vzz_axis": "at 84° to its shortest bond (to Si)", "isotope": "75As", "quadrupole_coupling_size_MHz": 122, "highest_NQR_line_MHz": 69.7}}}, "ground_state": {"method": "r²SCAN", "program": "dft", "energy_above_hull_meV_per_atom": 48, "magnetic_order": "none"}, "notes_on_the_results": {"notes": ["By Löwdin's projections, As's p orbital along the axis of Vzz holds 1.65 electrons, and the two across it 1.23 each on average. These counts move charge from anions to cations, so they compare only between sites with like neighbours, and to about 0.03 electron. In our tests such counts followed large changes of a gradient, but not always those of about 10%.", "Where the asymmetry is near 1, Vzz's sign and axis say little.", "The remaining notes are on the crystal's structure and ground state.", "The crystal lies 48 meV per atom above another structure of this formula, one from our own calculations in space group P2_12_12_1.", "At its size, the gap in r²SCAN is typically 20 to 40% too narrow, by our tests, and can be under half the real one."]}, "run_times": {"this_property": ["r²SCAN single point with electric field gradients (10 atoms, 200 k-points): 13 s on 4 vCPUs (Intel Xeon).", "r²SCAN single point (10 atoms, 200 k-points): 16 s on 4 vCPUs (Intel Xeon).", "Together these used 1.9 vCPU-minutes."]}}